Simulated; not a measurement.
{"formula": "LaCuZnP2", "space_group": "P3m1", "property": "orbital make-up of the electronic states", "method": {"name": "r²SCAN, with Löwdin's projections of the states", "program": "our DFT code", "known_error": "In our tests on 61 crystals, our DFT code and VASP agreed within 0.05 eV on a centre and 1 point on a share nine times in ten, but another choice of orbitals often changes a share by 10 to 60% of itself, and typically moves a centre by 0.1 eV, or by 0.3 for an early metal's d and 0.7 for a metal's p."}, "notes": ["Our DFT code projects the states on free atoms' orbitals, made orthogonal by Löwdin's method, and our own script averages over energy, so counts and shares are approximate.", "A shell's centre is the mean energy of the middle 80% of its filled states, over all its element's atoms, and its marks are the means around their 10% and 90% points. Its count includes its share of the bonds, so a formally empty shell has one too.", "In our tests against measurement (in arXiv:1505.05245 and arXiv:2007.11150), r²SCAN put the d states of Zn and Cd 1.6 to 3.2 eV too high.", "The shares of the highest filled and the lowest empty state are means over any states that are degenerate with them. Those within 0.3 eV can differ, since a flatter band nearby can outweigh that state.", "The rest of the states lies in shells that aren't named, such as most elements' outer s, or in no orbital, as between the atoms. Most metals' empty p shells aren't projected on, so their neighbours' counts and shares take in part of that weight.", "The d shell of La is wide enough to take in part of the neighbours' states, so its weight in the filled states can be too high.", "The f shell of La is empty in the free atom, so its count is mixed in from other states, and its weight in the filled states depends much on the projection.", "r²SCAN puts the empty f levels of La too low, so their share of the lowest empty states can be too high."], "caution": "The crystal's structure or ground state is in some doubt; see the notes after the results.", "structure": {"cell": {"a": 4.055, "c": 6.789}, "sites": [["La", "1a", 0, 0, 0], ["Cu", "1b", "1/3", "2/3", 0.349], ["Zn", "1c", "2/3", "1/3", 0.6084], ["P", "1b", "1/3", "2/3", 0.7153], ["P", "1c", "2/3", "1/3", 0.2556]], "relaxed_in": "r²SCAN", "starting_structure": "a calculated one from the Alexandria database"}, "values": {"filled_shells": {"La 5d": {"electrons_per_atom": 2.1, "centre_eV": null, "lower_mark_eV": null, "upper_mark_eV": -1.1}, "La 4f": {"electrons_per_atom": 0.2, "centre_eV": -2.02, "lower_mark_eV": -5.6, "upper_mark_eV": -0.6}, "Cu 3d": {"electrons_per_atom": 9.7, "centre_eV": -2.91, "lower_mark_eV": -4.0, "upper_mark_eV": -1.6}, "Zn 3d": {"electrons_per_atom": 10.0, "centre_eV": -7.74, "lower_mark_eV": -7.9, "upper_mark_eV": -7.4}, "P 3p": {"electrons_per_atom": 4.2, "centre_eV": -3.24, "lower_mark_eV": -5.7, "upper_mark_eV": -1.1}}, "shares_within_0.3_eV_of_the_valence_band_top_percent": {"P 3p": 53, "Cu 3d": 23, "La 5d": 10, "La 4f": 9, "Zn 3d": 1, "the rest": 4}, "shares_within_0.3_eV_of_the_conduction_band_bottom_percent": {"La 5d": 63, "P 3p": 14, "Cu 3d": 7, "La 4f": 4, "Zn 3d": 1, "the rest": 12}, "shares_of_the_highest_filled_state_percent": {"P 3p": 58, "Cu 3d": 22, "La 4f": 12, "La 5d": 5, "Zn 3d": 1, "the rest": 2}, "shares_of_the_lowest_empty_state_percent": {"La 5d": 68, "P 3p": 10, "Cu 3d": 8, "La 4f": 3, "the rest": 12}}, "ground_state": {"method": "r²SCAN", "program": "our DFT code", "energy_above_hull_meV_per_atom": 0, "magnetic_order": "none"}, "notes_on_the_results": {"notes": ["Part of La 5d lies far down, among the s bands, which pull its lower mark down to −9.7 eV, and can pull its centre too, which comes out at −3.50 eV, so neither is given as a value.", "Energies are from the valence-band top, and states are counted down to −12 eV, or −17 for La 5d, Zn 3d and P 3p. A shell may have gaps between its marks, so its centre is a mean and needn't be a level. Weight in a distant band can pull a mark far out, and the centre too.", "The remaining notes are on the crystal's structure and ground state.", "In r²SCAN, a gap as narrow as this crystal's is often half the real one, or less."]}, "run_times": {"this_property": ["Our DFT code, r²SCAN single point with density of states (5 atoms, 320 k-points, 2,048-point k-mesh for the density of states): 29 s on 4 vCPUs (AMD EPYC)."]}}